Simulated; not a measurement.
{"formula": "KMnSbSe3", "space_group": "P2_1/m", "property": "Bader charges", "method": {"name": "r²SCAN+rVV10, with Bader's analysis of the density", "program": "our DFT code", "known_error": "In our tests on over 100 crystals, our DFT code's and VASP's mean charges of an element differed by 0.01 e in the median, and by about 0.3 e at most, in perchlorates, where our DFT code's match a calculation with all the electrons."}, "notes": ["Sites are numbered by element in the order of the structure's list, and are given only where an element's atoms differ by 0.05 e or more.", "A Bader charge is not an oxidation state: in a salt it's usually smaller, and in an alloy it also counts how the atoms share the space.", "Our own script averages the atoms' charges, and gives any maximum of the density on a bond between two like atoms of a non-metal or metalloid to those atoms.", "The values leave out spin–orbit coupling.", "The remaining notes are on the crystal's structure and ground state.", "Without a U, the gap in r²SCAN+rVV10 of a compound with moments on an open d shell can be several times too narrow.", "r²SCAN+rVV10 can choose the wrong magnetic order, or give one to a crystal that really has none."], "values": {"mean_charges_e": {"K": 0.82, "Mn": 1.03, "Sb": 1.05, "Se": -0.97}, "charges_of_unlike_sites_e": {"Se1": -0.96, "Se2": -0.82, "Se3": -1.11}, "mean_basin_volumes_Å3": {"K": 21.5, "Mn": 14.4, "Sb": 23.4, "Se": 36.5}}, "structure": {"cell": {"a": 9.173, "b": 4.139, "c": 9.617, "beta": 103.37}, "sites": [["K", "2e", 0.1795, 0.25, 0.2221], ["Mn", "2e", 0.0845, 0.25, 0.5977], ["Sb", "2e", 0.6585, 0.25, 0.1334], ["Se", "2e", 0.1283, 0.25, 0.8675], ["Se", "2e", 0.5688, 0.25, 0.8554], ["Se", "2e", 0.8076, 0.25, 0.4939]], "relaxed_in": "r²SCAN+rVV10", "starting_structure": "a calculated one from the Alexandria database"}, "ground_state": {"method": "r²SCAN+rVV10", "program": "our DFT code", "energy_above_hull_meV_per_atom": 16, "magnetic_order": "antiferromagnetic"}, "notes_on_the_results": {"notes": ["The basins leave out 5% of the cell, where the density is under 0.001 electrons per bohr³."]}, "run_times": {"this_property": ["Our DFT code, r²SCAN+rVV10 single point with Bader charges (24 atoms, 60 k-points, spin-polarised): 95 s on 16 vCPUs (Intel Xeon)."]}}